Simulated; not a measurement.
{"formula": "EuFe2As2", "space_group": "I4/mmm", "property": "band gap", "method": {"name": "HSE06, without phonons or spin–orbit coupling", "program": "dft", "known_error": "In our tests HSE06 closed several narrow gaps, of up to 0.3 eV, and an optical one of 0.75 eV. A zero can also be false where the real crystal has a lower symmetry."}, "notes": ["The run keeps the crystal's symmetry, so it could miss a gap that needs orbitals or charges to order.", "The remaining notes are on the crystal's structure and ground state.", "r²SCAN can make the volume of a compound of divalent Eu 5% too small.", "r²SCAN puts europium's filled 4f states too high, which often closes a gap.", "In square sheets of Fe in tetrahedra, r²SCAN gives moments that are too large, and often a gap. Real crystals with such sheets are mostly metals, with smaller moments or, as in FeSe and LiFeAs, no magnetic order.", "r²SCAN can give a metal moments that are too large, or that the real one lacks, and can choose the wrong order."], "caution": "The crystal's structure or ground state is in some doubt; see the notes after the results.", "values": {"band_gap_eV": 0.0}, "measured": ["Measured: band gap 0 eV (tetragonal ThCr2Si2-type, metallic, no gap)."], "structure": {"cell": {"a": 3.932, "c": 12.344}, "sites": [["Eu", "2a", 0, 0, 0], ["Fe", "4d", 0, 0.5, 0.25], ["As", "4e", 0, 0, 0.3648]], "relaxed_in": "r²SCAN", "starting_structure": "a measured one from the Crystallography Open Database"}, "ground_state": {"method": "r²SCAN", "program": "dft", "energy_above_hull_meV_per_atom": 0, "band_gap_eV": 0.0, "magnetic_order": "antiferromagnetic"}, "notes_on_the_results": {"notes": ["The valence and conduction bands overlap, by at least 0.27 eV.", "The remaining notes are on the crystal's structure and ground state.", "In its magnetic order, a distortion strains the crystal by up to 2.0%, which is averaged out in the structure that is given."]}, "run_times": {"this_property": ["HSE06 single point with band energies, 2 runs (10 atoms, 72 k-points, bands at 10 k-points, spin-polarised): 8.1 to 8.2 min each on 16 vCPUs (AMD EPYC).", "PBEsol+U single point, 2 runs (10 atoms, 20 k-points, spin-polarised): 7 s each on 4 vCPUs (AMD EPYC).", "PBEsol+U search for the lowest filling of the orbitals (10 atoms, 20 k-points, spin-polarised, light settings): 29 s on 4 vCPUs (AMD EPYC).", "Together these used 4.4 vCPU-hours."]}}